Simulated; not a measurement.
{"formula": "W2NiPt8", "space_group": "C2/m", "property": "orbital make-up of the electronic states", "method": {"name": "r²SCAN, with Löwdin's projections of the states", "program": "our DFT code", "known_error": "In our tests on 61 crystals, our DFT code and VASP agreed within 0.05 eV on a centre and 1 point on a share nine times in ten, but another choice of orbitals often changes a share by 10 to 60% of itself, and typically moves a centre by 0.1 eV, or by 0.3 for an early metal's d and 0.7 for a metal's p."}, "notes": ["Our DFT code projects the states on free atoms' orbitals, made orthogonal by Löwdin's method, and our own script averages over energy, so counts and shares are approximate.", "A shell's centre is the mean energy of the middle 80% of its filled states, over all its element's atoms, and its marks are the means around their 10% and 90% points. Its count includes its share of the bonds, so a formally empty shell has one too.", "Energies are from the Fermi level, and states are counted down to −12 eV, or −17 for W 5d. A shell may have gaps between its marks, so its centre is a mean and needn't be a level. Weight in a distant band can pull a mark far out, and the centre too.", "Densities of states are of both spins, and are converged to about 5%, except beside narrow peaks and in dips. Those at the Fermi level are averaged over about 0.1 eV, so beside a steep edge they take in its tail.", "The rest of the states lies in shells that aren't named, such as most elements' outer s, or in no orbital, as between the atoms. Most metals' empty p shells aren't projected on, so their neighbours' counts and shares take in part of that weight.", "These states are calculated without spin–orbit coupling, which would split Pt 5d and W 5d.", "The remaining notes are on the crystal's structure and ground state.", "r²SCAN can give a metal moments that are too large, or that the real one lacks, and can choose the wrong order."], "values": {"filled_shells": {"W 5d": {"electrons_per_atom": 4.8, "centre_eV": -3.57, "lower_mark_eV": -6.8, "upper_mark_eV": -0.5}, "Ni 3d": {"electrons_per_atom": 8.7, "centre_eV": -1.93, "lower_mark_eV": -3.9, "upper_mark_eV": -0.6}, "Pt 5d": {"electrons_per_atom": 8.9, "centre_eV": -3.87, "lower_mark_eV": -6.5, "upper_mark_eV": -1.1}}, "states_at_the_fermi_level_per_eV_per_atom": 0.84, "mean_states_per_eV_per_atom_in_ranges_from_the_fermi_level": {"−1.5 to 0 eV": 1.02, "−0.3 to 0 eV": 0.8, "0 to 0.3 eV": 0.79, "0 to 1.5 eV": 0.62}, "shares_at_the_fermi_level_percent": {"Pt 5d": 56, "W 5d": 23, "Ni 3d": 13, "the rest": 9}, "states_at_the_fermi_level_per_eV_per_atom_of_its_element": {"W 5d": 1.05, "Ni 3d": 1.17, "Pt 5d": 0.65}}, "structure": {"cell": {"a": 14.068, "b": 3.907, "c": 6.197, "beta": 104.77}, "sites": [["W", "4i", 0.2739, 0, 0.3592], ["Ni", "2a", 0, 0, 0], ["Pt", "4i", 0.0955, 0, 0.4547], ["Pt", "4i", 0.1803, 0, 0.9168], ["Pt", "4i", 0.3594, 0, 0.8072], ["Pt", "4i", 0.4534, 0, 0.2664]], "relaxed_in": "r²SCAN", "starting_structure": "a calculated one from the Alexandria database"}, "ground_state": {"method": "r²SCAN", "program": "our DFT code", "energy_above_hull_meV_per_atom": 63, "magnetic_order": "ferromagnetic"}, "notes_on_the_results": {"notes": ["Within 1.5 eV of the Fermi level the density of states, per eV and atom and averaged over about 0.1 eV, is highest (1.18) at −1.45 eV. Within 1.5 eV of the Fermi level it is lowest (0.40) at +1.15 eV."]}, "run_times": {"this_property": ["Our DFT code, r²SCAN single point with density of states (11 atoms, 600 k-points, 3,564-point k-mesh for the density of states, spin-polarised): 6.6 min on 16 vCPUs (Intel Xeon)."]}}